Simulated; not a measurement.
{"formula": "CeS", "space_group": "Fm-3m", "property": "the elastic constants, and the bulk, shear and Young's moduli", "method": {"name": "small strains, starting from the crystal as relaxed in vdW-DF-cx", "program": "VASP 6.6.1", "run_in": "vdW-DF-cx", "as_run": ["VASP strained the relaxed crystal, in vdW-DF-cx."], "in_general": "The cell is strained slightly along each independent direction, its atoms are relaxed, and the elastic constants are read from the stresses, in the ground state's own method and magnetic order. The moduli are Hill's means for a dense polycrystal at 0 K. They say how a perfect crystal gives at first, and nothing of when it yields or breaks. Our DFT code, VASP or ABINIT gives the forces and stresses, and our own scripts fit the constants to them. Outside our DFT code they also relax the atoms, and they correct VASP's stress for its cutoff."}, "notes": ["VASP strained the relaxed crystal, in vdW-DF-cx."], "caution": "Some of these results are doubtful; see the notes after them.", "values": {"bulk_modulus_in_GPa": 98, "shear_modulus_in_GPa": 56, "Young's_modulus_in_GPa": 140}, "structure": {"cell": {"a": 5.624}, "sites": [["Ce", "4a", 0, 0, 0], ["S", "4b", 0.5, 0.5, 0.5]], "relaxed_in": "vdW-DF-cx", "starting_structure": "a measured one from the Crystallography Open Database"}, "notes_on_the_results": {"notes": ["Elastic constants in GPa (atoms relaxed under strains of about 2%): C₁₁ = 270, C₁₂ = 11.7, C₄₄ = 29.0.", "A polycrystal, by Hill's mean: bulk modulus 97.8 GPa, shear modulus 55.5 GPa, Young's modulus 140 GPa, Poisson's ratio 0.26. The crystal is so anisotropic that the mean is only a rough guide, since Reuss's and Voigt's bounds put the shear modulus between 42.0 and 69.0 GPa."]}, "run_times": {"this_calculation": ["The learned potential PET-OMat, finite-difference Hessian to precondition DFT's relaxation, 2 runs (2 atoms): 1 s each on 4 vCPUs (AMD EPYC).", "VASP, vdW-DF-cx relaxation in a fixed cell for the elastic constants, 2 runs (2 atoms, 21×21×21 k-mesh, 1 step): 1.8 to 2.5 min each on 16 vCPUs.", "Together these used 69 vCPU-minutes."]}}